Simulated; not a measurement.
{"formula": "Cd3Zn2TeSe4", "space_group": "Imm2", "property": "Bader charges", "method": {"name": "r²SCAN+rVV10, with Bader's analysis of the density", "program": "our DFT code", "known_error": "In our tests on over 100 crystals, our DFT code's and VASP's mean charges of an element differed by 0.01 e in the median, and by about 0.3 e at most, in perchlorates, where our DFT code's match a calculation with all the electrons."}, "notes": ["Sites are numbered by element in the order of the structure's list, and are given only where an element's atoms differ by 0.05 e or more.", "A Bader charge is not an oxidation state: in a salt it's usually smaller, and in an alloy it also counts how the atoms share the space.", "Our own script averages the atoms' charges, and gives any maximum of the density on a bond between two like atoms of a non-metal or metalloid to those atoms.", "The values leave out spin–orbit coupling.", "The remaining notes are on the crystal's structure and ground state.", "Without spin–orbit coupling, a narrow gap in r²SCAN+rVV10 of a compound of Sb, Te, Hg or Tl can be too wide as well as too narrow."], "structure": {"cell": {"a": 4.215, "b": 21.477, "c": 5.929}, "sites": [["Cd", "2a", 0, 0, 0], ["Cd", "4d", 0, 0.3863, 0.0332], ["Zn", "4d", 0, 0.2042, 0.0311], ["Te", "2b", 0, 0.5, 0.804], ["Se", "4d", 0, 0.1101, 0.8001], ["Se", "4d", 0, 0.2904, 0.7558]], "relaxed_in": "r²SCAN+rVV10", "starting_structure": "a calculated one, made by putting other elements into a structure from the Materials Project or the Crystallography Open Database and relaxing it with the learned potential PET-OMat"}, "values": {"mean_charges_e": {"Cd": 0.74, "Zn": 0.84, "Te": -0.62, "Se": -0.82}, "charges_of_unlike_sites_e": {"Cd1": 0.7, "Cd2": 0.76}, "mean_basin_volumes_Å3": {"Cd": 22.2, "Zn": 15.1, "Te": 41.0, "Se": 32.6}}, "ground_state": {"method": "r²SCAN+rVV10", "program": "our DFT code", "energy_above_hull_meV_per_atom": 29, "magnetic_order": "none"}, "run_times": {"this_property": ["Our DFT code, r²SCAN+rVV10 single point with Bader charges (10 atoms, 200 k-points): 49 s on 4 vCPUs (AMD EPYC)."]}}